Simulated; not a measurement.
{"formula": "V2O5", "space_group": "Pbam", "property": "effective masses", "method": {"name": "r²SCAN without spin–orbit coupling or phonons, as the bare bands' conductivity masses, averaged over each edge's carriers at 300 K", "program": "The DFT code and BoltzTraP2 26.3.1", "known_error": "In our tests against HSE06 with spin–orbit coupling, r²SCAN's mean masses were 8% off for the electrons of 12 semiconductors and 13% off for the holes of nine, which were mostly too light."}, "notes": ["A carrier's mass is the harmonic mean over directions.", "The distance to the next band is the least at one k-point, among the states within 0.1 eV of the edge.", "Coordinates of k are in the reciprocal axes of the conventional cell.", "The remaining notes are on the crystal's structure and ground state.", "The gap in r²SCAN is typically 20 to 30% too narrow, by our tests."], "caution": "The crystal's structure or ground state is in some doubt; see the notes after the results.", "structure": {"cell": {"a": 4.875, "b": 12.166, "c": 3.222}, "sites": [["V", "4g", 0.1268, 0.1363, 0], ["O", "2a", 0, 0, 0], ["O", "4g", -0.1519, 0.2079, 0], ["O", "4h", 0.2152, 0.6283, 0.5]], "relaxed_in": "r²SCAN", "starting_structure": "a calculated one from the Materials Project"}, "values": {"electron_mass_mₑ": 1.2, "electron_masses_by_direction_mₑ": {"along c": 0.63, "along b": 1.3, "along a": 4.4}, "electron_density_of_states_mass_mₑ": 1.4, "effective_density_of_conduction_states_at_300_K_per_cm3": 4.3e+19, "conduction_bottom_at": "Γ", "distance_to_the_next_conduction_band_eV": 0.21, "hole_mass_mₑ": 2.6, "hole_masses_by_direction_mₑ": {"along b": 1.3, "along c": 4.2, "along a": 7.2}, "hole_density_of_states_mass_mₑ": 3.7, "effective_density_of_valence_states_at_300_K_per_cm3": 1.8e+20, "valence_top_at": "zone-boundary point k = (0, 0, 0.5)", "distance_to_the_next_valence_band_eV": 0.18}, "ground_state": {"method": "r²SCAN", "program": "dft", "energy_above_hull_meV_per_atom": 62, "magnetic_order": "none"}, "notes_on_the_results": {"notes": ["The remaining notes are on the crystal's structure and ground state.", "The crystal's relaxation moved far from the starting structure.", "The crystal lies 62 meV per atom above another structure of this formula, one from our own calculations in space group P4/n.", "Another structure of this formula, a measured one (COD 2020756) in space group Pmmn, lies 50 meV per atom below the crystal."]}, "run_times": {"this_property": ["r²SCAN single point with band energies (14 atoms, 48 k-points, bands at 64 k-points): 16 s on 4 vCPUs (AMD EPYC).", "r²SCAN single point with band energies, 5 runs (14 atoms, 48 k-points): from 8 s (bands at 141 k-points) to 14 s (bands at 320 k-points) on 16 vCPUs (AMD EPYC), summing to 57 s.", "BoltzTraP2, band interpolation and Boltzmann transport (14 atoms, 5 bands, 702 irreducible k-points): 30 s on 4 vCPUs (Intel Xeon).", "Together these used 18 vCPU-minutes."]}}